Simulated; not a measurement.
{"formula": "CsH2SI", "space_group": "Pmma", "property": "orbital make-up of the electronic states", "method": {"name": "r²SCAN+rVV10, with Löwdin's projections of the states", "program": "our DFT code", "known_error": "In our tests on 61 crystals, our DFT code and VASP agreed within 0.05 eV on a centre and 1 point on a share nine times in ten, but another choice of orbitals often changes a share by 10 to 60% of itself, and typically moves a centre by 0.1 eV, or by 0.3 for an early metal's d and 0.7 for a metal's p."}, "notes": ["Our DFT code projects the states on free atoms' orbitals, made orthogonal by Löwdin's method, and our own script averages over energy, so counts and shares are approximate.", "A shell's centre is the mean energy of the middle 80% of its filled states, over all its element's atoms, and its marks are the means around their 10% and 90% points. Its count includes its share of the bonds, so a formally empty shell has one too.", "Energies are from the valence-band top, and states are counted down to −12 eV, or −17 for Cs 5p, S 3p and I 5p. A shell may have gaps between its marks, so its centre is a mean and needn't be a level. Weight in a distant band can pull a mark far out, and the centre too.", "The shares of the highest filled and the lowest empty state are means over any states that are degenerate with them. Those within 0.3 eV can differ, since a flatter band nearby can outweigh that state.", "The empty d shell of Cs isn't projected on, so the other atoms' shares take in part of that weight.", "These states are calculated without spin–orbit coupling, which would split Cs 5p and I 5p.", "The remaining notes are on the crystal's structure and ground state.", "The gap in r²SCAN+rVV10 is typically 20 to 30% too narrow, by our tests.", "With spin–orbit coupling a gap in r²SCAN+rVV10 is usually too narrow, so it needn't be nearer the real one than the gap without."], "caution": "Some of these results are doubtful; see the notes after them.", "values": {"filled_shells": {"Cs 5p": {"electrons_per_atom": 6.0, "centre_eV": -7.24, "lower_mark_eV": -7.3, "upper_mark_eV": -7.1}, "H 1s": {"electrons_per_atom": 0.6, "centre_eV": -5.31, "lower_mark_eV": -5.8, "upper_mark_eV": -3.5}, "S 3p": {"electrons_per_atom": 4.5, "centre_eV": null, "lower_mark_eV": null, "upper_mark_eV": -1.0}, "I 5p": {"electrons_per_atom": 5.7, "centre_eV": -0.45, "lower_mark_eV": -0.8, "upper_mark_eV": -0.2}}, "shares_within_0.3_eV_of_the_valence_band_top_percent": {"I 5p": 93, "S 3p": 5, "the rest": 2}, "shares_within_0.3_eV_of_the_conduction_band_bottom_percent": {"I 5p": 1, "S 3p": 1, "the rest": 99}, "shares_of_the_highest_filled_state_percent": {"I 5p": 92, "S 3p": 7, "the rest": 1}, "shares_of_the_lowest_empty_state_percent": {"the rest": 100}}, "structure": {"cell": {"a": 10.444, "b": 5.595, "c": 5.596}, "sites": [["Cs", "2a", 0, 0, 0], ["H", "4k", 0.25, 0.1779, 0.3657], ["S", "2e", 0.25, 0, 0.5314], ["I", "2f", 0.25, 0.5, -0.0002]], "relaxed_in": "r²SCAN+rVV10", "starting_structure": "a calculated one, made by putting other elements into a structure from the Materials Project or the Crystallography Open Database and relaxing it with the learned potential PET-OMat"}, "ground_state": {"method": "r²SCAN+rVV10", "program": "our DFT code", "energy_above_hull_meV_per_atom": 40, "magnetic_order": "none"}, "notes_on_the_results": {"notes": ["Part of S 3p lies far down, among the s bands, which pull its lower mark down to −5.7 eV, and can pull its centre too, which comes out at −2.96 eV, so neither is given as a value.", "The highest energy at which Cs 5p holds most of the states is −7.04 eV, and the next band begins 1.25 eV above that.", "The rest of the states lies in shells that aren't named, such as most elements' outer s, or in no orbital, as between the atoms. At the conduction-band bottom it is so large that the named shells are a poor description. Most metals' empty p shells aren't projected on, so their neighbours' counts and shares take in part of that weight.", "The remaining notes are on the crystal's structure and ground state.", "The crystal's relaxation moved far from the starting structure."]}, "run_times": {"this_property": ["Our DFT code, r²SCAN+rVV10 single point with density of states (10 atoms, 75 k-points, 600-point k-mesh for the density of states): 21 s on 16 vCPUs (Intel Xeon)."]}}